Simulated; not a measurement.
{"formula": "MgScInCl6", "space_group": "P-31c", "property": "orbital make-up of the electronic states", "method": {"name": "r²SCAN+rVV10, with Löwdin's projections of the states", "program": "our DFT code", "known_error": "In our tests on 61 crystals, our DFT code and VASP agreed within 0.05 eV on a centre and 1 point on a share nine times in ten, but another choice of orbitals often changes a share by 10 to 60% of itself, and typically moves a centre by 0.1 eV, or by 0.3 for an early metal's d and 0.7 for a metal's p."}, "notes": ["Our DFT code projects the states on free atoms' orbitals, made orthogonal by Löwdin's method, and our own script averages over energy, so counts and shares are approximate.", "A shell's centre is the mean energy of the middle 80% of its filled states, over all its element's atoms, and its marks are the means around their 10% and 90% points. Its count includes its share of the bonds, so a formally empty shell has one too.", "Energies are from the valence-band top, and states are counted down to −17 eV. A shell may have gaps between its marks, so its centre is a mean and needn't be a level. Weight in a distant band can pull a mark far out, and the centre too.", "The shares of the highest filled and the lowest empty state are means over any states that are degenerate with them. Those within 0.3 eV can differ, since a flatter band nearby can outweigh that state.", "The rest of the states lies in shells that aren't named, such as most elements' outer s, or in no orbital, as between the atoms. Most metals' empty p shells aren't projected on, so their neighbours' counts and shares take in part of that weight.", "The d shell of Sc is wide enough to take in part of the neighbours' states, so its weight in the filled states can be too high.", "These states are calculated without spin–orbit coupling, which would split In 5p.", "The remaining notes are on the crystal's structure and ground state.", "The gap of a halide in r²SCAN+rVV10 is typically 25 to 35% too narrow, by our tests."], "structure": {"cell": {"a": 6.485, "c": 13.614}, "sites": [["Mg", "2c", "1/3", "2/3", 0.25], ["Sc", "2d", "2/3", "1/3", 0.25], ["In", "2b", 0, 0, 0], ["Cl", "12i", 0.0008, 0.3738, 0.6449]], "relaxed_in": "r²SCAN+rVV10", "starting_structure": "a calculated one from the Alexandria database"}, "values": {"filled_shells": {"Sc 3d": {"electrons_per_atom": 1.5, "centre_eV": null, "lower_mark_eV": null, "upper_mark_eV": -2.2}, "In 5s": {"electrons_per_atom": 2.0, "centre_eV": -1.83, "lower_mark_eV": -4.9, "upper_mark_eV": -0.3}, "In 5p": {"electrons_per_atom": 0.7, "centre_eV": null, "lower_mark_eV": null, "upper_mark_eV": -2.5}, "Cl 3p": {"electrons_per_atom": 5.5, "centre_eV": -3.02, "lower_mark_eV": -4.4, "upper_mark_eV": -2.0}}, "shares_within_0.3_eV_of_the_valence_band_top_percent": {"In 5s": 55, "Cl 3p": 39, "Sc 3d": 3, "the rest": 3}, "shares_within_0.3_eV_of_the_conduction_band_bottom_percent": {"Sc 3d": 85, "Cl 3p": 8, "In 5p": 3, "the rest": 4}, "shares_of_the_highest_filled_state_percent": {"In 5s": 54, "Cl 3p": 44, "the rest": 2}, "shares_of_the_lowest_empty_state_percent": {"Sc 3d": 84, "In 5p": 8, "Cl 3p": 4, "the rest": 4}}, "ground_state": {"method": "r²SCAN+rVV10", "program": "our DFT code", "energy_above_hull_meV_per_atom": 16, "magnetic_order": "none"}, "notes_on_the_results": {"notes": ["Part of Sc 3d lies far down, among the s bands, which pull its lower mark down to −12.3 eV, and can pull its centre too, which comes out at −4.05 eV, so neither is given as a value.", "Part of In 5p lies far down, among the s bands, which pull its lower mark down to −15.3 eV, and can pull its centre too, which comes out at −6.07 eV, so neither is given as a value."]}, "run_times": {"this_property": ["Our DFT code, r²SCAN+rVV10 single point with density of states (18 atoms, 75 k-points, 400-point k-mesh for the density of states): 34 s on 16 vCPUs (Intel Xeon)."]}}